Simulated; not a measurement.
{"series": "Core levels after adsorption of SiF2 on the close-packed faces of bare metals", "what_changes": "the metal", "about": "These values are gathered from the members' own records, and the series may have further members that aren't given here. A pair of members is compared in the methods that have both. The methods disagree on it if two put it in opposite orders, each by more than any stated margin, and it's otherwise too close to tell if one is within that margin. Signs are counted likewise. A percentage is null where the mean size is within the margin. Agreement between methods doesn't show that they're right.", "quantities": [{"quantity": "Si 2p3/2 binding energy from the Fermi level, in eV", "methods_and_checks": ["Plane-wave PAW DFT in VASP 6.6.1, as the difference of total energies with and without a core hole, corrected on a surface for the hole's periodic images. Each functional takes the same structure, which r²SCAN+rVV10 in our DFT code relaxed, mostly from a learned potential's proposal. Each element's binding energies are tied to one measured line, so the functionals' agreement on their size shows little, and it's their changes between members that test them. The runs have a frozen core, and on our test molecules r²SCAN's 2p shifts of Al, Si, P and S were on average 6 to 7% larger than all-electron PySCF's, by up to 0.6 eV, and some metals' were off by as large a share or more. A small shift whose initial- and final-state parts nearly cancel can be off by a larger one. A member with unlike atoms of an element gives the sort that its note names. Unless the quantity names an element, that atom can be of another element from one member to the next, as the one that binds comes first. Outside metals each face has its own zero, its vacuum level, so a change of binding energy between faces includes that of their potentials, and spectra wouldn't show it as it stands. Members can differ in their site and coverage, and their own records have the known errors."], "members": [{"member": "bare Cu(111)", "note": "2p3/2 of Si in SiF2, bonded to 2 F, and to 3 Cu of the surface; its sort is unchecked against measurements", "r²SCAN": 100.87, "RPBE": 100.87, "PBEsol": 100.94}, {"member": "bare Mo(110)", "note": "2p3/2 of Si in SiF2, bonded to 2 F, and to 3 Mo of the surface; its sort is unchecked against measurements", "r²SCAN": 100.45, "RPBE": 100.46, "PBEsol": 100.52}, {"member": "bare Ru(0001)", "note": "2p3/2 of Si in SiF2, bonded to 2 F, and to 3 Ru of the surface; its sort is unchecked against measurements", "r²SCAN": 100.38, "RPBE": 100.38, "PBEsol": 100.41}, {"member": "bare Ir(111)", "note": "2p3/2 of Si in SiF2, bonded to 2 F, and to 2 Ir of the surface; its sort is unchecked against measurements", "r²SCAN": 100.6, "RPBE": 100.58, "PBEsol": 100.6}], "agreement": {"margin": 0.1, "all methods": {"on_each_member's_sign": {"agree": 4, "disagree": 0}, "on_each_pair's_order": {"agree": 4, "disagree": 0, "too_close_to_tell": 2}}, "RPBE against r²SCAN": {"on_each_member's_sign": {"agree": 4, "disagree": 0}, "on_each_pair's_order": {"agree": 5, "disagree": 0, "too_close_to_tell": 1}, "mean_difference": -0.0025, "mean_absolute_difference_as_percent_of_the_mean_size": 0.0, "mean_absolute_difference_in_changes_between_members_as_percent_of_their_mean_size": 5.6}, "PBEsol against r²SCAN": {"on_each_member's_sign": {"agree": 4, "disagree": 0}, "on_each_pair's_order": {"agree": 4, "disagree": 0, "too_close_to_tell": 2}, "mean_difference": 0.0425, "mean_absolute_difference_as_percent_of_the_mean_size": 0.0, "mean_absolute_difference_in_changes_between_members_as_percent_of_their_mean_size": 15.4}}}, {"quantity": "shift from free SiF2's Si bonded to 2 F, in eV", "methods_and_checks": ["Plane-wave PAW DFT in VASP 6.6.1, as the difference of total energies with and without a core hole, corrected on a surface for the hole's periodic images. Each functional takes the same structure, which r²SCAN+rVV10 in our DFT code relaxed, mostly from a learned potential's proposal. Each element's binding energies are tied to one measured line, so the functionals' agreement on their size shows little, and it's their changes between members that test them. The runs have a frozen core, and on our test molecules r²SCAN's 2p shifts of Al, Si, P and S were on average 6 to 7% larger than all-electron PySCF's, by up to 0.6 eV, and some metals' were off by as large a share or more. A small shift whose initial- and final-state parts nearly cancel can be off by a larger one. A member with unlike atoms of an element gives the sort that its note names. Unless the quantity names an element, that atom can be of another element from one member to the next, as the one that binds comes first. Outside metals each face has its own zero, its vacuum level, so a change of binding energy between faces includes that of their potentials, and spectra wouldn't show it as it stands. Members can differ in their site and coverage, and their own records have the known errors."], "members": [{"member": "bare Cu(111)", "note": "2p3/2 of Si in SiF2, bonded to 2 F, and to 3 Cu of the surface; counted from free SiF2's Si bonded to 2 F; its sort is unchecked against measurements", "r²SCAN": -4.48, "RPBE": -4.55, "PBEsol": -4.32}, {"member": "bare Mo(110)", "note": "2p3/2 of Si in SiF2, bonded to 2 F, and to 3 Mo of the surface; counted from free SiF2's Si bonded to 2 F; its sort is unchecked against measurements", "r²SCAN": -5.12, "RPBE": -5.13, "PBEsol": -4.93}, {"member": "bare Ru(0001)", "note": "2p3/2 of Si in SiF2, bonded to 2 F, and to 3 Ru of the surface; counted from free SiF2's Si bonded to 2 F; its sort is unchecked against measurements", "r²SCAN": -4.78, "RPBE": -4.79, "PBEsol": -4.6}, {"member": "bare Ir(111)", "note": "2p3/2 of Si in SiF2, bonded to 2 F, and to 2 Ir of the surface; counted from free SiF2's Si bonded to 2 F; its sort is unchecked against measurements", "r²SCAN": -4.04, "RPBE": -4.1, "PBEsol": -3.94}], "agreement": {"margin": 0.1, "all methods": {"on_each_member's_sign": {"agree": 4, "disagree": 0}, "on_each_pair's_order": {"agree": 6, "disagree": 0}}, "RPBE against r²SCAN": {"on_each_member's_sign": {"agree": 4, "disagree": 0}, "on_each_pair's_order": {"agree": 6, "disagree": 0}, "mean_difference": -0.0375, "mean_absolute_difference_as_percent_of_the_mean_size": 0.8, "mean_absolute_difference_in_changes_between_members_as_percent_of_their_mean_size": 6.5}, "PBEsol against r²SCAN": {"on_each_member's_sign": {"agree": 4, "disagree": 0}, "on_each_pair's_order": {"agree": 6, "disagree": 0}, "mean_difference": 0.158, "mean_absolute_difference_as_percent_of_the_mean_size": 3.4, "mean_absolute_difference_in_changes_between_members_as_percent_of_their_mean_size": 8.2}}}, {"quantity": "F 1s binding energy from the Fermi level, in eV", "methods_and_checks": ["Plane-wave PAW DFT in VASP 6.6.1, as the difference of total energies with and without a core hole, corrected on a surface for the hole's periodic images. Each functional takes the same structure, which r²SCAN+rVV10 in our DFT code relaxed, mostly from a learned potential's proposal. Each element's binding energies are tied to one measured line, so the functionals' agreement on their size shows little, and it's their changes between members that test them. The runs have a frozen core, and on our test molecules r²SCAN's 2p shifts of Al, Si, P and S were on average 6 to 7% larger than all-electron PySCF's, by up to 0.6 eV, and some metals' were off by as large a share or more. A small shift whose initial- and final-state parts nearly cancel can be off by a larger one. A member with unlike atoms of an element gives the sort that its note names. Unless the quantity names an element, that atom can be of another element from one member to the next, as the one that binds comes first. Outside metals each face has its own zero, its vacuum level, so a change of binding energy between faces includes that of their potentials, and spectra wouldn't show it as it stands. Members can differ in their site and coverage, and their own records have the known errors."], "members": [{"member": "bare Cu(111)", "note": "1s of F in SiF2, bonded to Si; its sort is unchecked against measurements", "r²SCAN": 685.52, "RPBE": 685.47, "PBEsol": 685.51}, {"member": "bare Mo(110)", "note": "1s of F in SiF2, bonded to Si, and to Mo of the surface; its sort is unchecked against measurements", "r²SCAN": 685.29, "RPBE": 685.2, "PBEsol": 685.28}, {"member": "bare Ru(0001)", "note": "1s of F in SiF2, bonded to Si; its sort is unchecked against measurements", "r²SCAN": 685.13, "RPBE": 685.1, "PBEsol": 685.1}, {"member": "bare Ir(111)", "note": "1s of F in SiF2, bonded to Si; its sort is unchecked against measurements", "r²SCAN": 685.0, "RPBE": 684.96, "PBEsol": 684.98}], "agreement": {"margin": 0.1, "all methods": {"on_each_member's_sign": {"agree": 4, "disagree": 0}, "on_each_pair's_order": {"agree": 5, "disagree": 0, "too_close_to_tell": 1}}, "RPBE against r²SCAN": {"on_each_member's_sign": {"agree": 4, "disagree": 0}, "on_each_pair's_order": {"agree": 5, "disagree": 0, "too_close_to_tell": 1}, "mean_difference": -0.0525, "mean_absolute_difference_as_percent_of_the_mean_size": 0.0, "mean_absolute_difference_in_changes_between_members_as_percent_of_their_mean_size": 11.0}, "PBEsol against r²SCAN": {"on_each_member's_sign": {"agree": 4, "disagree": 0}, "on_each_pair's_order": {"agree": 6, "disagree": 0}, "mean_difference": -0.0175, "mean_absolute_difference_as_percent_of_the_mean_size": 0.0, "mean_absolute_difference_in_changes_between_members_as_percent_of_their_mean_size": 4.1}}}, {"quantity": "shift from free SiF2's F bonded to Si, in eV", "methods_and_checks": ["Plane-wave PAW DFT in VASP 6.6.1, as the difference of total energies with and without a core hole, corrected on a surface for the hole's periodic images. Each functional takes the same structure, which r²SCAN+rVV10 in our DFT code relaxed, mostly from a learned potential's proposal. Each element's binding energies are tied to one measured line, so the functionals' agreement on their size shows little, and it's their changes between members that test them. The runs have a frozen core, and on our test molecules r²SCAN's 2p shifts of Al, Si, P and S were on average 6 to 7% larger than all-electron PySCF's, by up to 0.6 eV, and some metals' were off by as large a share or more. A small shift whose initial- and final-state parts nearly cancel can be off by a larger one. A member with unlike atoms of an element gives the sort that its note names. Unless the quantity names an element, that atom can be of another element from one member to the next, as the one that binds comes first. Outside metals each face has its own zero, its vacuum level, so a change of binding energy between faces includes that of their potentials, and spectra wouldn't show it as it stands. Members can differ in their site and coverage, and their own records have the known errors."], "members": [{"member": "bare Cu(111)", "note": "1s of F in SiF2, bonded to Si; counted from free SiF2's F bonded to Si; its sort is unchecked against measurements", "r²SCAN": -2.85, "RPBE": -2.97, "PBEsol": -2.78}, {"member": "bare Mo(110)", "note": "1s of F in SiF2, bonded to Si, and to Mo of the surface; counted from free SiF2's F bonded to Si; its sort is unchecked against measurements", "r²SCAN": -3.29, "RPBE": -3.4, "PBEsol": -3.19}, {"member": "bare Ru(0001)", "note": "1s of F in SiF2, bonded to Si; counted from free SiF2's F bonded to Si; its sort is unchecked against measurements", "r²SCAN": -3.04, "RPBE": -3.09, "PBEsol": -2.93}, {"member": "bare Ir(111)", "note": "1s of F in SiF2, bonded to Si; counted from free SiF2's F bonded to Si; its sort is unchecked against measurements", "r²SCAN": -2.66, "RPBE": -2.73, "PBEsol": -2.59}], "agreement": {"margin": 0.1, "all methods": {"on_each_member's_sign": {"agree": 4, "disagree": 0}, "on_each_pair's_order": {"agree": 6, "disagree": 0}}, "RPBE against r²SCAN": {"on_each_member's_sign": {"agree": 4, "disagree": 0}, "on_each_pair's_order": {"agree": 6, "disagree": 0}, "mean_difference": -0.0875, "mean_absolute_difference_as_percent_of_the_mean_size": 3.0, "mean_absolute_difference_in_changes_between_members_as_percent_of_their_mean_size": 12.0}, "PBEsol against r²SCAN": {"on_each_member's_sign": {"agree": 4, "disagree": 0}, "on_each_pair's_order": {"agree": 6, "disagree": 0}, "mean_difference": 0.0875, "mean_absolute_difference_as_percent_of_the_mean_size": 3.0, "mean_absolute_difference_in_changes_between_members_as_percent_of_their_mean_size": 7.2}}}, {"quantity": "shift from the substrate's own line, of a surface atom that the species has changed, in eV", "methods_and_checks": ["Plane-wave PAW DFT in VASP 6.6.1, as the difference of total energies with and without a core hole, corrected on a surface for the hole's periodic images. Each functional takes the same structure, which r²SCAN+rVV10 in our DFT code relaxed, mostly from a learned potential's proposal. Each element's binding energies are tied to one measured line, so the functionals' agreement on their size shows little, and it's their changes between members that test them. The runs have a frozen core, and on our test molecules r²SCAN's 2p shifts of Al, Si, P and S were on average 6 to 7% larger than all-electron PySCF's, by up to 0.6 eV, and some metals' were off by as large a share or more. A small shift whose initial- and final-state parts nearly cancel can be off by a larger one. A member with unlike atoms of an element gives the sort that its note names. Unless the quantity names an element, that atom can be of another element from one member to the next, as the one that binds comes first. Outside metals each face has its own zero, its vacuum level, so a change of binding energy between faces includes that of their potentials, and spectra wouldn't show it as it stands. Members can differ in their site and coverage, and their own records have the known errors."], "members": [{"member": "bare Cu(111)", "note": "2p3/2 of surface Cu bonded to 9 Cu, and to Si of the species; the mean of 1 at -0.21 and 2 at 0.38 in r²SCAN; its sort is unchecked against measurements", "r²SCAN": 0.19, "RPBE": 0.18, "PBEsol": 0.18}, {"member": "bare Mo(110)", "note": "3d5/2 of surface Mo bonded to 10 Mo, and to F and Si of the species; its sort is unchecked against measurements", "r²SCAN": -0.09, "RPBE": -0.11, "PBEsol": -0.11}, {"member": "bare Ru(0001)", "note": "3d5/2 of surface Ru bonded to 9 Ru, and to Si of the species; its sort is unchecked against measurements", "r²SCAN": -0.41, "RPBE": -0.41, "PBEsol": -0.41}, {"member": "bare Ir(111)", "note": "4f7/2 of surface Ir bonded to 9 Ir, and to Si of the species; its sort is unchecked against measurements", "r²SCAN": -0.41, "RPBE": -0.42, "PBEsol": -0.42}], "agreement": {"margin": 0.1, "all methods": {"on_each_member's_sign": {"agree": 3, "disagree": 0, "too_close_to_tell": 1}, "on_each_pair's_order": {"agree": 5, "disagree": 0, "too_close_to_tell": 1}}, "RPBE against r²SCAN": {"on_each_member's_sign": {"agree": 3, "disagree": 0, "too_close_to_tell": 1}, "on_each_pair's_order": {"agree": 5, "disagree": 0, "too_close_to_tell": 1}, "mean_difference": -0.01, "mean_absolute_difference_as_percent_of_the_mean_size": 3.6, "mean_absolute_difference_in_changes_between_members_as_percent_of_their_mean_size": 2.8}, "PBEsol against r²SCAN": {"on_each_member's_sign": {"agree": 3, "disagree": 0, "too_close_to_tell": 1}, "on_each_pair's_order": {"agree": 5, "disagree": 0, "too_close_to_tell": 1}, "mean_difference": -0.01, "mean_absolute_difference_as_percent_of_the_mean_size": 3.6, "mean_absolute_difference_in_changes_between_members_as_percent_of_their_mean_size": 2.8}}}]}